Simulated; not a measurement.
{"molecule": "WO2I", "what": "How iododioxotungsten ionises, takes up an electron and breaks into ions, in the gas", "formula": "IO2W", "about": "Each species is calculated as one molecule in vacuum, in its lowest form found. Molecules are chosen to fill series, and some have never been made.", "series": ["The ions of MO2I, in the gas", "The ions of WO2X, in the gas", "The ions of WOₙI, in the gas", "The ions of WO2Iₙ, in the gas", "Ions by the loss of O from MO2I, in the gas", "Ions by the loss of O from WO2X, in the gas", "Ions by the loss of O from WO2Iₙ, in the gas", "Ions by the loss of I from MO2I, in the gas", "Ions by the loss of X from WO2X, in the gas", "Ions by the loss of I from WOₙI, in the gas"], "method": {"program": "PySCF 2.15.1, with density fitting. Our own code converges most of its orbitals, by direct minimisation, moves the atoms, and does some of its sums in a faster order.", "structures": "Relaxed in ωB97X-D3(BJ) and def2-TZVP (def2-SVP on C and H past 12 atoms), with core potentials beyond Kr, and with diffuse s and p functions for an anion. Differences of its forces gave the harmonic vibrations. Hirshfeld's charges and spins rest on spherical, spin-restricted Hartree–Fock atoms in their ground configurations, with fractional fillings.", "search": "A neutral's shapes, conformers and spins were searched with the learned potential OrbMol-v2, and then with DFT. Each ion was relaxed in its likely spins, first in def2-SVP, from the neutral's structure, from forms that the potential proposed and, with up to 8 atoms, from stretched and bent ones. It's the lowest form that any start reached, even if its bonds changed. Other isomers weren't searched for, and may lie lower.", "energies": "Differences of single points on those structures, with all electrons and scalar relativity (X2C), in x2c-TZVPPall with diffuse s, p and d functions (on H, x2c-TZVPall with a diffuse s). Each electronic state is the lowest found in ωB97X-D3(BJ), and the other methods start from it. Open shells are unrestricted, and so is a singlet where that was found to lower it. The main method is ωB97M-V, whose VV10 term is added after convergence, and B2GP-PLYP is a double hybrid. Each species has the spin that is lowest in ωB97M-V, unless all three other functionals put another lower. PBE0, and r²SCAN more so, tend to spread a hole or an extra electron too widely, which makes such ions too stable. An anion counts only if it holds its electron, in ωB97M-V and at its own structure, since the energy of one that doesn't depends on the basis.", "CCSD(T)": "On BHandHLYP's determinant of the same state, in x2c-QZVPPall with diffuse s to f functions (on H, x2c-TZVPPall with diffuse s and p). The empty orbitals are cut to the natural ones with fillings over about 10⁻⁴, and MP2 adds the rest. The valence is correlated, with the outer core of groups 1 to 12 and the filled d shell of groups 13 and 14. It isn't extrapolated to a complete basis.", "shared_terms": "Every method's value includes the same spin–orbit shift, from two-component X2C with Boettger's screening, in a split-valence basis, with 30% exact and 70% non-collinear Slater exchange, whose spin part is scaled where a transition metal's spin would otherwise change. In tests that scaling itself lowered a state by up to 0.14 eV (2% of an ionisation energy), and which states had it isn't recorded. The shift can also miss much of a degenerate level's lowering, which matters most in small radicals of heavy metals. Adiabatic values and thresholds are for 0 K, with the same unscaled zero-point energies. Vertical ones have none. An affinity is positive where the anion lies below the neutral.", "neutrals_whose_search_was_refined_in_PBE0-D3(BJ)_in_dft": ["WO2I", "WO2"]}, "checks_against_measurements": ["On 24 measured vertical ionisation energies of transition metals' compounds (d⁰ and d¹⁰ halides and oxides, metallocenes and two carbonyls), ωB97M-V is off by a mean of 0.22 eV (2.3%), which passes the limit of 5% that was set beforehand, as do its trends. It had no case like this one, so this counts as unchecked.", "On 23 measured adiabatic ionisation energies of transition metals' compounds (small oxides, carbonyls, Cp compounds and three monofluorides), ωB97M-V is off by a mean of 0.22 eV (2.9%), which passes the limit of 5% that was set beforehand, as do its trends. It had no case like this one, so this counts as unchecked.", "On 36 measured adiabatic electron affinities of transition metals' compounds (mostly oxides and carbonyls, with only two halides), ωB97M-V is off by a mean of 0.20 eV (9.8%), which passes the limit of 12% that was set beforehand, as do its trends. It had no case like this one, so this counts as unchecked.", "On 14 measured vertical detachment energies (two thirds of them of metal halides' closed-shell anions), ωB97M-V is off by a mean of 0.13 eV (2.7%), but that is too few to judge. It gave no value for 1 more. Its mean signed error is -2.0%, and its largest is 0.22 eV. Its differences between related molecules are 17% off, and 5 of the 5 that are clearly not zero have the right sign. The other methods' mean errors are PBE0-D3(BJ) 11.1% on 14, r²SCAN-D4 15.0% on 14, B2GP-PLYP-D3(BJ) 5.4% on 14, CCSD(T) 1.2% on 14.", "On 16 measured thresholds of dissociative ionisation (of halomethanes, three hydrides and three carbonyls), ωB97M-V is off by a mean of 0.25 eV (2.1%), which passes the limit of 3% that was set beforehand, as do its trends. It had no case like this one, so this counts as unchecked.", "Vertical affinities and the other thresholds have no check of their own."], "check_of_the_search": "120 of these molecules, of up to 25 atoms, were drawn at random and calculated again from other starts, with twice the search. Of 63 main-group ones, 59 kept their ionisation energies and adiabatic affinity within 0.05 eV (about 0.5% of an ionisation energy), and in 1 a value changed by over 0.2 eV or only one search found the ion. Of 57 with a transition metal, 54 kept their ionisation energies and adiabatic affinity within 0.05 eV (about 0.5% of an ionisation energy), and in none a value changed by over 0.2 eV or only one search found the ion.", "check_in_a_second_code": "Psi4 1.11 repeated ωB97M-V's single points for 56 small molecules drawn at random, from its own first guess and with no search for the electronic state. Of 99 adiabatic ionisation energies and affinities, 88 agree within 0.02 eV (about 0.2% of an ionisation energy, or 1% of an affinity), and 9 differ by over 0.1 eV. In 8 of those Psi4's total energies are the higher, as they would be if it stopped in a higher state. The median difference is 0.3 meV. ", "doubts": ["ωB97X-D3(BJ)'s bonds from iodine to heavy atoms are often 1 to 2% shorter than PBE0-D3(BJ)'s, and probably too short and stiff. We estimate that this lowers every method's vertical affinity and detachment energy by about 0.05 eV for each iodine, and by up to 0.3 eV (10 to 17%) in SnI4.", "Some of these results are doubtful; see the notes after them."], "ionisation": {"vertical_ionisation_energy": {"eV": {"ωB97M-V": 9.66, "PBE0-D3(BJ)": 9.58, "r²SCAN-D4": 9.52, "B2GP-PLYP-D3(BJ)": 9.27, "CCSD(T)": 9.4}, "agreement": "They agree on its sign, and span 0.39 eV (4% of ωB97M-V's).", "of_which_eV": {"spin–orbit": -0.01}}, "adiabatic_ionisation_energy": {"eV": {"ωB97M-V": 9.23, "PBE0-D3(BJ)": 9.07, "r²SCAN-D4": 9.02, "B2GP-PLYP-D3(BJ)": 8.84, "CCSD(T)": 9.01}, "agreement": "They agree on its sign, and span 0.39 eV (4% of ωB97M-V's).", "of_which_eV": {"zero-point": 0.02, "spin–orbit": -0.03}}, "the_ion's_relaxation_from_the_neutral's_structure_in_ωB97M-V_eV": -0.44, "the_orbital_that_is_emptied_in_ωB97M-V": {"percent_on": {"W 5d": 58, "W 6s": 23, "O 2p": 12}, "rms_radius_Å": 1.5, "without_that_electron_it_is_a": "singlet"}}, "attachment": {"vertical_electron_affinity": {"eV": {"ωB97M-V": 2.45, "PBE0-D3(BJ)": 2.26, "r²SCAN-D4": 2.16, "B2GP-PLYP-D3(BJ)": 2.27, "CCSD(T)": 2.36}, "agreement": "They agree on its sign, and span 0.29 eV (12% of ωB97M-V's).", "of_which_eV": {"spin–orbit": 0.07}}, "adiabatic_electron_affinity": {"eV": {"ωB97M-V": 2.66, "PBE0-D3(BJ)": 2.48, "r²SCAN-D4": 2.43, "B2GP-PLYP-D3(BJ)": 2.4, "CCSD(T)": 2.62}, "agreement": "They agree on its sign, and span 0.26 eV (10% of ωB97M-V's).", "of_which_eV": {"zero-point": 0.01, "spin–orbit": 0.06}}, "anion's_vertical_detachment_energy": {"eV": {"ωB97M-V": 2.75, "PBE0-D3(BJ)": 2.57, "r²SCAN-D4": 2.51, "B2GP-PLYP-D3(BJ)": 2.46, "CCSD(T)": 2.63}, "agreement": "They agree on its sign, and span 0.29 eV (11% of ωB97M-V's).", "of_which_eV": {"spin–orbit": 0.07}}, "the_ion's_relaxation_from_the_neutral's_structure_in_ωB97M-V_eV": -0.21, "the_extra_electron's_orbital_in_the_relaxed_anion_in_ωB97M-V": {"percent_on": {"W 5d": 64, "W 6s": 31, "O 2p": 5}, "rms_radius_Å": 1.6, "note": "One of the two states is a broken-symmetry singlet, which can make this orbital too local.", "without_that_electron_it_is_a": "doublet"}}, "breaking": {"a_threshold_is": "The least energy that an electron has to bring, for two parts at rest in their lowest forms. An ion can appear later than that, since no barrier or rate of breaking is calculated, and attachment happens only at the molecule's resonances, which aren't calculated either. A negative threshold means that the step gives out energy. To break a bond into neutrals or an ion pair, an electron usually has to excite the molecule first, which can take several eV more than the energy given. Only the breaks that are listed were calculated, and another, such as one within a ligand or the loss of H2 or HX, may need less.", "breaks": [{"parts": [{"species": "WOI", "name": "iodooxotungsten", "spins": {"WOI": "quartet", "WOI⁺": "triplet", "WOI⁻": "triplet"}, "in_ωB97M-V_eV": {"adiabatic ionisation energy": 8.24, "adiabatic electron affinity": 2.01}}, {"species": "O", "name": "oxygen atom", "spins": {"O": "triplet", "O⁺": "quartet", "O⁻": "doublet"}, "in_ωB97M-V_eV": {"adiabatic ionisation energy": 13.79, "adiabatic electron affinity": 1.47}}], "thresholds": [{"bond dissociation energy at 0 K": "WO2I → WOI + O", "eV": {"ωB97M-V": 6.97, "PBE0-D3(BJ)": 6.92, "r²SCAN-D4": 7.32, "B2GP-PLYP-D3(BJ)": 7.33, "CCSD(T)": 7.12}, "agreement": "They agree on its sign, and span 0.41 eV (6% of ωB97M-V's).", "of_which_eV": {"zero-point": -0.09, "spin–orbit": 0.04}}, {"dissociative ionisation": "e⁻ + WO2I → WOI⁺ + O + 2 e⁻", "eV": {"ωB97M-V": 15.21, "PBE0-D3(BJ)": 15.1, "r²SCAN-D4": 15.45, "B2GP-PLYP-D3(BJ)": 15.35, "CCSD(T)": 15.28}, "agreement": "They agree on its sign, and span 0.35 eV (2% of ωB97M-V's).", "of_which_eV": {"zero-point": -0.08, "spin–orbit": -0.01}, "dissociation_energy_of_WO2I⁺_into_these_in_ωB97M-V_eV": 5.98}, {"dissociative ionisation": "e⁻ + WO2I → WOI + O⁺ + 2 e⁻", "eV": {"ωB97M-V": 20.75, "PBE0-D3(BJ)": 20.75, "r²SCAN-D4": 21.01, "B2GP-PLYP-D3(BJ)": 20.98, "CCSD(T)": 20.62}, "agreement": "They agree on its sign, and span 0.39 eV (2% of ωB97M-V's).", "of_which_eV": {"zero-point": -0.09, "spin–orbit": 0.04}, "dissociation_energy_of_WO2I⁺_into_these_in_ωB97M-V_eV": 11.52}, {"dissociative attachment": "e⁻ + WO2I → WOI⁻ + O", "eV": {"ωB97M-V": 4.95, "PBE0-D3(BJ)": 5.22, "r²SCAN-D4": 5.76, "B2GP-PLYP-D3(BJ)": 5.45, "CCSD(T)": 5.18}, "agreement": "They agree on its sign, and span 0.81 eV (16% of ωB97M-V's).", "of_which_eV": {"zero-point": -0.1, "spin–orbit": -0.01}, "dissociation_energy_of_WO2I⁻_into_these_in_ωB97M-V_eV": 7.61}, {"dissociative attachment": "e⁻ + WO2I → WOI + O⁻", "eV": {"ωB97M-V": 5.5, "PBE0-D3(BJ)": 5.55, "r²SCAN-D4": 5.83, "B2GP-PLYP-D3(BJ)": 5.95, "CCSD(T)": 5.72}, "agreement": "They agree on its sign, and span 0.45 eV (8% of ωB97M-V's).", "of_which_eV": {"zero-point": -0.09, "spin–orbit": 0.04}, "dissociation_energy_of_WO2I⁻_into_these_in_ωB97M-V_eV": 8.15}, {"ion pair": "e⁻ + WO2I → WOI⁺ + O⁻ + e⁻", "eV": {"ωB97M-V": 13.74, "PBE0-D3(BJ)": 13.74, "r²SCAN-D4": 13.96, "B2GP-PLYP-D3(BJ)": 13.98, "CCSD(T)": 13.88}, "agreement": "They agree on its sign, and span 0.24 eV (2% of ωB97M-V's).", "of_which_eV": {"zero-point": -0.08, "spin–orbit": -0.01}}]}, {"parts": [{"species": "WO2", "name": "tungsten dioxide", "spins": {"WO2": "singlet", "WO2⁺": "doublet", "WO2⁻": "doublet"}, "in_ωB97M-V_eV": {"adiabatic ionisation energy": 8.83, "adiabatic electron affinity": 2.18}}, {"species": "I", "name": "iodine atom", "spins": {"I": "doublet", "I⁺": "triplet", "I⁻": "singlet"}, "in_ωB97M-V_eV": {"adiabatic ionisation energy": 10.32, "adiabatic electron affinity": 2.92}}], "thresholds": [{"bond dissociation energy at 0 K": "WO2I → WO2 + I", "eV": {"ωB97M-V": 3.34, "PBE0-D3(BJ)": 3.53, "r²SCAN-D4": 3.57, "B2GP-PLYP-D3(BJ)": 3.62, "CCSD(T)": 3.36}, "agreement": "They agree on its sign, and span 0.28 eV (8% of ωB97M-V's).", "of_which_eV": {"zero-point": -0.02, "spin–orbit": -0.27}}, {"dissociative ionisation": "e⁻ + WO2I → WO2⁺ + I + 2 e⁻", "eV": {"ωB97M-V": 12.17, "PBE0-D3(BJ)": 12.24, "r²SCAN-D4": 12.26, "B2GP-PLYP-D3(BJ)": 12.21, "CCSD(T)": 12.04}, "agreement": "They agree on its sign, and span 0.22 eV (2% of ωB97M-V's).", "of_which_eV": {"zero-point": -0.02, "spin–orbit": -0.26}, "dissociation_energy_of_WO2I⁺_into_these_in_ωB97M-V_eV": 2.94}, {"dissociative ionisation": "e⁻ + WO2I → WO2 + I⁺ + 2 e⁻", "eV": {"ωB97M-V": 13.66, "PBE0-D3(BJ)": 13.89, "r²SCAN-D4": 13.95, "B2GP-PLYP-D3(BJ)": 13.89, "CCSD(T)": 13.61}, "agreement": "They agree on its sign, and span 0.34 eV (2% of ωB97M-V's).", "of_which_eV": {"zero-point": -0.02, "spin–orbit": -0.48}, "dissociation_energy_of_WO2I⁺_into_these_in_ωB97M-V_eV": 4.43}, {"dissociative attachment": "e⁻ + WO2I → WO2⁻ + I", "eV": {"ωB97M-V": 1.16, "PBE0-D3(BJ)": 1.44, "r²SCAN-D4": 1.47, "B2GP-PLYP-D3(BJ)": 1.66, "CCSD(T)": 1.29}, "agreement": "They agree on its sign, and span 0.50 eV (43% of ωB97M-V's).", "of_which_eV": {"zero-point": -0.04, "spin–orbit": -0.48}, "dissociation_energy_of_WO2I⁻_into_these_in_ωB97M-V_eV": 3.81}, {"dissociative attachment": "e⁻ + WO2I → WO2 + I⁻", "eV": {"ωB97M-V": 0.41, "PBE0-D3(BJ)": 0.56, "r²SCAN-D4": 0.56, "B2GP-PLYP-D3(BJ)": 0.71, "CCSD(T)": 0.42}, "agreement": "They agree on its sign, and span 0.30 eV (73% of ωB97M-V's).", "of_which_eV": {"zero-point": -0.02, "spin–orbit": 0.03}, "dissociation_energy_of_WO2I⁻_into_these_in_ωB97M-V_eV": 3.07}, {"ion pair": "e⁻ + WO2I → WO2⁺ + I⁻ + e⁻", "eV": {"ωB97M-V": 9.24, "PBE0-D3(BJ)": 9.28, "r²SCAN-D4": 9.26, "B2GP-PLYP-D3(BJ)": 9.29, "CCSD(T)": 9.1}, "agreement": "They agree on its sign, and span 0.19 eV (2% of ωB97M-V's).", "of_which_eV": {"zero-point": -0.02, "spin–orbit": 0.05}}]}], "notes": ["In ωB97M-V the lowest dissociative ionisation here is e⁻ + WO2I → WO2⁺ + I + 2 e⁻, at 12.17 eV. It's the lowest in the other methods too.", "In ωB97M-V the lowest dissociative attachment here is e⁻ + WO2I → WO2 + I⁻, at 0.41 eV. It's the lowest in the other methods too."]}, "structures": [{"species": "WO2I", "spin": "doublet", "⟨S²⟩_in_ωB97M-V": 0.76, "in_ωB97X-D3(BJ)": {"parts": [{"part": "W", "count": 1, "Hirshfeld_charge_e": 0.69, "Hirshfeld_spin": 0.97}, {"part": "O", "count": 2, "distances_Å": {"W–O": 1.696}, "Hirshfeld_charge_e": -0.32, "Hirshfeld_spin": 0.01}, {"part": "I", "count": 1, "distances_Å": {"W–I": 2.588}, "Hirshfeld_charge_e": -0.05, "Hirshfeld_spin": 0.01}], "angles_degrees": {"I–W–O": [120], "O–W–O": [111]}, "zero_point_energy_eV": 0.178, "harmonic_wavenumbers_cm⁻¹": "85 133 217 351 1016 1074", "atoms_Å": "W 0.000 0.000 0.000; O -0.350 1.039 -1.295; O -1.154 0.138 1.236; I 2.464 -0.517 0.599"}}, {"species": "WO2I⁺", "spin": "singlet", "spins_relaxed": ["singlet", "triplet"], "starts_relaxed": {"by the learned potential": 24, "by DFT": 9}, "in_ωB97X-D3(BJ)": {"parts": [{"part": "W", "count": 1, "Hirshfeld_charge_e": 1.11}, {"part": "O", "count": 2, "distances_Å": {"W–O": 1.668}, "Hirshfeld_charge_e": -0.19}, {"part": "I", "count": 1, "distances_Å": {"W–I": 2.509}, "Hirshfeld_charge_e": 0.26}], "angles_degrees": {"I–W–O": [106, 107], "O–W–O": [105]}, "zero_point_energy_eV": 0.2, "harmonic_wavenumbers_cm⁻¹": "190 191 268 389 1068 1125", "atoms_Å": "W 0.000 0.000 0.000; O -0.103 1.379 -0.934; O -0.812 0.369 1.410; I 2.416 -0.263 0.625"}}, {"species": "WO2I⁻", "spin": "singlet", "⟨S²⟩_in_ωB97M-V": 0.21, "spins_relaxed": ["singlet", "triplet"], "electronic_energies_of_other_low_spins_over_this_one_eV": {"triplet": {"ωB97M-V": 0.2, "PBE0-D3(BJ)": 0.13, "r²SCAN-D4": 0.2, "B2GP-PLYP-D3(BJ)": 0.24}}, "starts_relaxed": {"by the learned potential": 40, "by DFT": 16}, "in_ωB97X-D3(BJ)": {"parts": [{"part": "W", "count": 1, "Hirshfeld_charge_e": 0.2, "Hirshfeld_spin": 0.0}, {"part": "O", "count": 2, "distances_Å": {"W–O": 1.725}, "Hirshfeld_charge_e": -0.45, "Hirshfeld_spin": 0.0}, {"part": "I", "count": 1, "distances_Å": {"W–I": 2.669}, "Hirshfeld_charge_e": -0.3, "Hirshfeld_spin": 0.0}], "angles_degrees": {"I–W–O": [123], "O–W–O": [114]}, "zero_point_energy_eV": 0.165, "harmonic_wavenumbers_cm⁻¹": "102 114 176 307 945 1010", "atoms_Å": "W 0.000 0.000 0.000; O -0.505 0.896 -1.384; O -1.235 -0.245 1.178; I 2.483 -0.935 0.290"}}], "notes_on_the_results": {"doubts": ["CCSD(T) is unsure, since its triples move it by 0.68 eV for e⁻ + WO2I → WOI + O⁺ + 2 e⁻ (and over 0.6 eV for 1 more threshold).", "The spin–orbit shift, which is only rough for a transition metal's ions, is 0.48 eV for e⁻ + WO2I → WO2 + I⁺ + 2 e⁻ (and over 0.3 eV for 1 more threshold).", "In ωB97M-V, WO2I⁻ is a mixture of spins (⟨S²⟩ is 0.21, against 0.00 for a pure singlet), and no energy is corrected for that.", "The methods disagree on the spin of WOI⁻: the singlet is lower in r²SCAN-D4, by up to 0.04 eV. The relaxed WOI⁻ is taken as the triplet in every method.", "In ωB97M-V, WO2 is a mixture of spins (⟨S²⟩ is 0.44, against 0.00 for a pure singlet), and no energy is corrected for that.", "In the reference determinant of CCSD(T), WO2⁻ is a mixture of spins (⟨S²⟩ is 1.09, against 0.75 for a pure doublet), which makes CCSD(T) and B2GP-PLYP-D3(BJ) less sure."]}, "run_times": ["ωB97X-D3(BJ) relaxations of a neutral species, with its vibrations, and its single points in four functionals and with spin–orbit coupling, and its ions at that structure, its Hartree–Fock orbitals and its dipole in small fields, in PySCF (4 atoms): 573 s on 8 vCPUs (AMD EPYC).", "CCSD(T) in a quadruple-zeta basis, in PySCF, 6 runs (4 atoms): 99 to 731 s each on 16 vCPUs (AMD EPYC).", "search over the ions' shapes, conformers and spins, with the learned potential OrbMol-v2, 3 runs (3 to 4 atoms): 17 to 25 s each on 4 vCPUs (AMD EPYC).", "ωB97X-D3(BJ) relaxations of a cation, with its vibrations, and its single points in four functionals and with spin–orbit coupling, in PySCF (4 atoms): 288 s on 8 vCPUs (AMD EPYC).", "ωB97X-D3(BJ) relaxations of an anion, with its vibrations, and its single points in four functionals and with spin–orbit coupling, in PySCF (4 atoms): 622 s on 8 vCPUs (AMD EPYC).", "search over shapes, conformers and spins, with the learned potential OrbMol-v2 (3 atoms): 13 s on 4 vCPUs (Intel Xeon).", "ωB97X-D3(BJ) relaxations of a neutral species, with its vibrations, and its single points in four functionals and with spin–orbit coupling, and its ions at that structure, its Hartree–Fock orbitals and its dipole in small fields, in PySCF, 4 runs (1 to 3 atoms): 36 to 788 s each on 4 vCPUs (AMD EPYC).", "CCSD(T) in a quadruple-zeta basis, in PySCF, 9 runs (3 atoms): 158 to 585 s each on 8 vCPUs (AMD EPYC, Intel Xeon).", "ωB97X-D3(BJ) relaxations of a cation, with its vibrations, and its single points in four functionals and with spin–orbit coupling, in PySCF, 4 runs (1 to 3 atoms): 7 to 594 s each on 4 vCPUs (AMD EPYC, Intel Xeon).", "ωB97X-D3(BJ) relaxations of an anion, with its vibrations, and its single points in four functionals and with spin–orbit coupling, in PySCF, 4 runs (1 to 3 atoms): 10 to 894 s each on 4 vCPUs (AMD EPYC).", "CCSD(T) in a quadruple-zeta basis, in PySCF, 6 runs (1 atoms): 5 to 45 s each on 4 vCPUs (AMD EPYC).", "a repeat of two charges' ωB97M-V single points, for the orbital between them, in PySCF (4 atoms): 52 s on 8 vCPUs (Intel Xeon)."]}